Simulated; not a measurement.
{"formula": "SrCaMgSbAs", "space_group": "Cmc2_1", "property": "point defect", "of": {"defect": "Sr vacancy"}, "method": {"name": "r²SCAN+rVV10 supercell at one k-point, searched from several starting structures in PBEsol, corrected for its size, and set against HSE06's band edges", "program": "VASP 6.6.1, with our DFT code for the band edges and the permittivity, and pydefect 0.10.1 for the correction"}, "notes": ["Charges from +2 to −2 were calculated, in a supercell of 50 atoms whose images lie 11.7 Å apart. There, at one mean-value k-point, away from Γ, VASP relaxed 24 defect structures with PBEsol, and then, with r²SCAN+rVV10, the best at each charge that the defect held. A relaxation stops, often at its first step in the second functional, once it is predicted to gain under 4 meV more in the first or 8 meV in the second, and that gain is counted. One that runs out of steps may have up to 50 meV left. The size correction (after Kumagai and Oba) uses a static permittivity of 13.5 to 15.1 by axis.", "The remaining notes are on the crystal's structure and ground state.", "The gap in r²SCAN+rVV10 is typically 20 to 30% too narrow, by our tests.", "With spin–orbit coupling a gap in r²SCAN+rVV10 is usually too narrow, so it needn't be nearer the real one than the gap without."], "caution": "Some of these results are doubtful; see the notes after them.", "values": {"host_band_gap_eV": 1.56, "stable_charges": [2, -1, -2], "further_charges_may_be_stable": true, "transition_levels": [{"charges": "+2/-1", "above_valence_band_eV": 0.1, "below_conduction_band_eV": 1.46}, {"charges": "-1/-2", "above_valence_band_eV": 0.21, "below_conduction_band_eV": 1.35, "kind": "shallow acceptor"}], "formation_energy_with_fermi_level_at_valence_band_top_eV": {"+2": 3.58, "+1": 4.27, "0": 3.8, "-1": 3.89, "-2": 4.1}, "formation_energy_with_fermi_level_in_mid_gap_eV": 2.54, "growth_for_these_energies": {"favours_the_defect": "most", "chemical_potentials_from_elements_at_0_K_eV": {"Sr": -1.48}, "in_equilibrium_with": ["solid SrMg₂As₂ from the Materials Project", "solid Ca₁₆Sb₁₁ from Alexandria", "solid Sr₂Ca₃Sb₄ (structure by analogy)"]}, "opposite_growth": {"chemical_potentials_from_elements_at_0_K_eV": {"Sr": -0.92}, "in_equilibrium_with": ["solid SrMg₂As₂ from the Materials Project", "solid SrCaMgAs₂ (structure by analogy)", "solid Sr₂MgSb₂ from OQMD", "solid Ca₅Sb₂As (structure by analogy)"], "adds_to_formation_energy_eV": 0.55}}, "structure": {"cell": {"a": 4.494, "b": 17.094, "c": 7.605}, "sites": [["Sr", "4a", 0, 0.2106, 0], ["Ca", "4a", 0, 0.0344, 0.3557], ["Mg", "4a", 0, 0.4036, 0.1879], ["Sb", "4a", 0, 0.4348, 0.5639], ["As", "4a", 0, 0.1676, 0.5975]], "relaxed_in": "r²SCAN+rVV10", "starting_structure": "a calculated one from the Open Quantum Materials Database"}, "ground_state": {"method": "r²SCAN+rVV10", "program": "our DFT code", "energy_above_hull_meV_per_atom": 0, "magnetic_order": "none"}, "notes_on_the_results": {"notes": ["Aligned by the mean electrostatic potential, HSE06's valence-band top lies 0.20 eV below r²SCAN+rVV10's, and its conduction-band bottom 0.08 eV above r²SCAN+rVV10's, whose gap is 1.29 eV with the supercell's settings. These values leave out spin–orbit coupling, which narrows the ground state's gap by 0.14 eV. Unless it is said below, a deep level stays put while those edges move, so its depth changes by that edge's shift.", "The level (+2/−1) takes more than one electron at once (negative U), and there the charge +1 lies 0.58 eV higher and 0 lies 0.01 eV higher. The level (−1/−2) is shallow: no deeper state of its hole was found by a search that began in PBEsol, and a hydrogen-like model with a calculated band mass of 0.78 free-electron masses binds it by roughly 0.21 eV.", "At a charge of −2, its 3 nearest As (at first 3.15 Å away) move by 0.1 to 0.4 Å outwards, its 2 nearest Sb (at first 3.39 Å away) move by under 0.05 Å on average, and its 3 nearest Mg (at first 3.59 to 3.81 Å away) move about 0.1 Å inwards. At a charge of +2, one Sb atom nearby moves 2.6 Å, into the empty site, and then has 1 As at 2.75 Å, 1 Sb at 3.04 Å and 1 Mg at 3.16 Å.", "At a charge of 0 it or the atoms near it can rearrange, but the best such structure that was found misses being stable by 0.01 eV where it comes nearest: its 3 nearest As (at first 3.15 Å away) move by 0.2 to 0.7 Å outwards, its 2 nearest Sb (at first 3.39 Å away) move about 0.5 Å inwards, and its 3 nearest Mg (at first 3.59 to 3.81 Å away) move by up to 0.3 Å inwards, and two Sb have formed a bond of 3.17 Å.", "At a charge of 0 or above, the vacancy's holes can bond the anions around it in many ways. So further starting structures brought those anions together, or moved one towards the empty site. The most promising new structures, if any, were also relaxed in r²SCAN+rVV10, and count where it finds them clearly lower. A still lower one isn't ruled out. That near the valence-band top, and at so high a charge, (+2/−1) may not lie in the gap at all, given the error of the correction for the cell's size.", "At a charge of +2 it has in effect become Sb on Sr's site beside a vacancy of Sb. No barrier to that change was calculated, so a plain vacancy may persist, with other levels. Only the nearest neighbours are listed, so longer bonds may be left out."], "on_the_method": {"known_error": "This sort of defect wasn't checked systematically, but donors' levels deeper than 0.1 eV were 0.4 eV from measured ones on average, and anion vacancies' 0.6 eV; formation energies were 0.5 eV off for Schottky and Frenkel pairs, nearly all in halides, and a like calculation of neutral oxygen vacancies was 0.8 eV off."}}, "run_times": {"this_property": ["Our DFT code, r²SCAN single point, 2 runs (10 atoms): 16 s (45 k-points) and 40 s (160 k-points) on 4 vCPUs (Intel Xeon).", "Our DFT code, r²SCAN single point with band energies, 2 runs (10 atoms, 45 k-points): 20 s (bands at 8 k-points) and 54 s (bands at 62 k-points) on 4 vCPUs (Intel Xeon).", "Our DFT code, HSE06 single point with band energies (10 atoms, 48 k-points, bands at 1 k-point): 2.4 min on 16 vCPUs (Intel Xeon).", "Our DFT code, r²SCAN single point with band energies (10 atoms, 80 k-points, bands at 4 k-points): 21 s on 4 vCPUs (Intel Xeon).", "Our DFT code, r²SCAN DFPT Γ-point phonons, permittivity and Born charges with their ground state (10 atoms, 80 k-points, further k-points of its own for the field's response): 56 s on 16 vCPUs (AMD EPYC).", "pydefect, finite-size charge corrections, 19 runs: 2 to 4 s each on 4 vCPUs, summing to 50 s.", "Its runs, timed or not, include those on the perfect crystal, and any on an element, but not those behind its hull of competing phases."]}}